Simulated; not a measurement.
{"material": "amorphous Si₉₀Y₁₀ oxynitride with 48% N", "nominal_atomic_percent": {"N": 29.34, "O": 31.79, "Si": 34.98, "Y": 3.89}, "how_its_cells_were_made": "The learned potential PET-MAD-S 1.6 cooled 6 melts of about 102 atoms (starting temperature 3300 to 4100 K) at 74 to 90 K/ps, with its pressure corrected to DFT's, to 45% of their starting temperature, and then to 300 K in a few ps. VASP, in r²SCAN+rVV10 without spin, then relaxed each glass's atoms and volume at 0 K. Springs kept the hot anions from pairing. So fast a quench leaves more disorder than a real glass has, and the composition may really crystallise or unmix.", "cell": "Number 1 of 6. One cell's values scatter about the glass's.", "atoms_in_the_cell": {"N": 30, "O": 33, "Si": 36, "Y": 4}, "structure": {"method": "A learned potential's quench, last relaxed in r²SCAN+rVV10 by our DFT code.", "cubic_cell_side_angstrom": 10.905, "positions_angstrom": {"N": [[5.07, 8.03, 9.38], [10.42, 3.81, 1.39], [7.24, 6.18, 4.87], [4.27, 9.63, 0.41], [0.01, 6.69, 9.38], [4.09, 1.09, 7.13], [10.77, 8.54, 1.76], [2.13, 5.74, 5.46], [4.0, 1.24, 4.65], [5.82, 3.15, 6.16], [3.8, 5.04, 3.35], [2.11, 9.15, 2.62], [9.11, 6.49, 0.91], [4.56, 9.93, 3.11], [9.33, 4.91, 3.24], [9.03, 5.04, 6.21], [6.91, 9.25, 4.33], [6.71, 5.97, 7.7], [5.99, 5.95, 1.84], [9.17, 10.81, 10.85], [1.71, 5.11, 7.8], [4.09, 6.36, 7.36], [5.92, 5.55, 10.03], [3.28, 1.94, 9.81], [8.66, 0.12, 2.93], [3.22, 10.27, 8.81], [8.89, 10.82, 8.17], [0.54, 0.02, 3.22], [4.82, 7.34, 4.2], [8.84, 2.34, 6.84]], "O": [[8.0, 8.84, 1.43], [7.62, 4.14, 0.9], [3.16, 3.44, 6.07], [1.42, 6.37, 2.78], [10.29, 4.02, 8.47], [1.62, 7.81, 7.5], [5.51, 0.62, 9.74], [2.17, 2.89, 1.13], [8.4, 7.84, 6.24], [4.86, 3.57, 0.68], [0.1, 9.37, 9.18], [0.1, 2.16, 10.33], [6.26, 1.0, 3.26], [7.34, 0.83, 5.46], [1.34, 10.73, 0.48], [2.17, 10.36, 5.52], [10.17, 2.32, 3.75], [8.71, 8.29, 9.75], [0.37, 3.51, 6.08], [7.35, 3.36, 9.03], [0.2, 1.18, 7.59], [6.67, 10.86, 1.0], [4.36, 1.2, 1.48], [4.64, 9.6, 5.79], [9.92, 0.2, 5.37], [8.59, 5.61, 9.46], [1.2, 4.03, 3.63], [0.69, 8.4, 4.45], [7.75, 3.34, 4.53], [2.33, 8.08, 10.01], [9.0, 7.69, 3.52], [4.03, 7.49, 1.68], [1.19, 4.55, 10.37]], "Si": [[4.66, 6.37, 2.8], [8.24, 10.51, 1.29], [2.45, 6.48, 7.04], [9.22, 7.86, 1.93], [10.61, 3.73, 3.1], [7.89, 6.29, 6.53], [4.39, 2.34, 6.0], [4.69, 0.73, 3.19], [1.03, 8.02, 9.02], [7.18, 4.93, 9.03], [3.71, 8.98, 9.72], [5.22, 0.14, 0.36], [9.35, 9.83, 9.44], [2.23, 5.3, 3.78], [3.69, 10.9, 5.87], [3.7, 9.07, 1.93], [9.0, 4.84, 1.52], [0.76, 3.28, 0.36], [6.02, 4.73, 0.7], [9.7, 0.75, 6.93], [7.32, 0.03, 4.04], [10.03, 0.72, 3.82], [3.6, 2.56, 0.41], [4.1, 0.81, 8.82], [0.95, 7.85, 2.92], [5.2, 8.92, 4.41], [0.78, 10.04, 1.74], [9.38, 6.83, 10.1], [5.25, 6.58, 8.56], [7.33, 2.44, 5.84], [8.33, 4.85, 4.59], [1.77, 4.26, 6.33], [9.87, 3.72, 6.9], [7.85, 7.85, 4.66], [1.42, 9.86, 4.22], [0.56, 5.08, 9.0]], "Y": [[1.31, 0.57, 9.35], [8.93, 1.94, 9.44], [4.92, 5.36, 5.53], [6.13, 7.72, 0.41]]}}, "density": {"method": "The volume that VASP's r²SCAN+rVV10 gave after the learned potential's quench.", "known_error": "It was 4% from the measured density (root mean square) in 45 oxide glasses and dense films.", "g_per_cm3": 2.96}, "thermal_conductivity": {"method": "Calculated by the harmonic theory of Allen and Feldman, in r²SCAN+rVV10 without spin, by our plane-wave PAW DFT code. That relaxed the cell's atoms again at its volume, to 0.003 eV/Å, and found its force constants by perturbation theory, at 500 eV and Γ. They were interpolated to 4×4×4 wavevectors, with the long-ranged forces of the Born charges. A mode's diffusivity sums its couplings to the others by the heat flux, and we gave that sum's delta function a Gaussian's standard deviation of 1.6 meV, which is four spacings of the lower half of the modes. The modes have Bose–Einstein statistics, and the structure is frozen at every temperature. Anharmonicity, the long free paths of sound waves, any electrons' heat and a film's interfaces are left out.", "known_error": "It usually reads low, and it failed its check on films. For about 55 bulk oxide glasses at room temperature, it gave a median 0.8 of the measured value, and 0.65 to 1.1 for eight in ten. About a quarter of those were measured as diffusivities, which we multiplied by our own heat capacities. For 19 oxide and nitride films the median was 0.8 too, but that range was 0.5 to 1.6, and it predicted the changes between one laboratory's films no better than assuming none. In–Zn and In–Ga–Zn oxides read 0.45 to 0.75, and no oxide of Hf or Zr could be checked. Other temperatures are nearly unchecked, and the cold values can be much lower still, as Si₃N₄'s was at 100 K.", "at_300_k_w_per_m_k": 1.01, "along_x_y_and_z_at_300_k_w_per_m_k": [1.03, 0.981, 1.02], "by_temperature_w_per_m_k": {"100 K": 0.418, "150 K": 0.635, "200 K": 0.797, "250 K": 0.918, "300 K": 1.01, "400 K": 1.14, "500 K": 1.21, "600 K": 1.27}}, "dielectric_response": {"method": "Perturbation theory in r²SCAN+rVV10 by our DFT code, on a shifted 2×2×2 mesh, with the ions' part from the harmonic modes at Γ. One soft mode can dominate that part in a cell.", "known_error": "These weren't themselves checked against measurements. In 356 oxide cells both constants were a median 2% above those of a method in VASP, whose static constant erred by about 25% against measured oxides. That one was 1.6 to 1.8 times too high for five of nine films with much La or Zr, and only 0.4 to 0.6 of the four highest measured constants, those of Nb₂O₅, SrTa₂O₆, LaLuO₃ and a bismuth borate.", "electronic_dielectric_constant": 3.19, "static_dielectric_constant": 7.07, "mean_born_charges_e": {"N": -2.24, "O": -1.88, "Si": 3.21, "Y": 3.46}}, "run_times": ["r²SCAN+rVV10 relaxation, perturbation theory with a field and Allen–Feldman sums in our DFT code (103 atoms): 435 s on 16 vCPUs (AMD EPYC)."]}